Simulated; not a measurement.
{"formula": "Na5UO2(HSO4)(SO4)3·H2O", "space_group": "P-1", "property": "refractive index and optical absorption", "method": {"name": "r²SCAN by independent particles, moved to HSE06's gap, without excitons, local fields, phonons or spin–orbit coupling", "program": "dft", "known_error": "In our tests on 54 crystals with direct gaps over 1.2 eV, it missed the refractive index measured below the gap by 3% on average, while Abbe numbers were about a quarter too high, and absorption near the edge was often only half the measured."}, "notes": ["The onsets share the error of HSE06's gap.", "Coordinates of k are in the reciprocal axes of the conventional cell.", "The remaining notes are on the crystal's structure and ground state.", "Where empty 5f levels set the gap, that in r²SCAN can be far narrower than a hybrid functional's, and we haven't tested it against measurement.", "With spin–orbit coupling a gap in r²SCAN is usually too narrow, so it needn't be nearer the real one than the gap without."], "caution": "Some of these results are doubtful; see the notes after them.", "values": {"refractive_index_at_long_wavelengths": 1.59, "electronic_permittivity": 2.53, "refractive_index_at_589_nm": 1.61, "refractive_index_at_589_nm_by_polarisation": {"at 33° from a": 1.6, "at 37° from c": 1.61, "at 59° from a": 1.63}, "birefringence_at_long_wavelengths": 0.034, "birefringence_at_589_nm": 0.032, "abbe_number": 41, "onset_of_direct_absorption_at_1_per_μm_eV": 4.13, "onset_above_band_gap_eV": 0.21, "onset_of_direct_absorption_at_10_per_μm_eV": 4.43, "direct_absorption_at_589_nm_per_μm": 0, "efficiency_of_an_ideal_solar_cell_0.5_μm_thick_by_direct_absorption_percent": 0.0}, "structure": {"cell": {"a": 5.285, "b": 11.469, "c": 13.516, "alpha": 102.32, "beta": 97.79, "gamma": 91.48}, "sites": [["Na", "1a", 0, 0, 0], ["Na", "1g", 0, 0.5, 0.5], ["Na", "2i", -0.0011, 0.5044, 0.7534], ["Na", "2i", 0.0509, 0.7877, 0.1776], ["Na", "2i", 0.4193, 0.029, 0.3867], ["Na", "2i", 0.4674, 0.6746, 0.4099], ["U", "2i", 0.4794, 0.2728, 0.0793], ["H", "2i", 0.0278, 0.9226, 0.7544], ["H", "2i", 0.1388, 0.1974, 0.2862], ["H", "2i", 0.0585, 0.8646, 0.5991], ["S", "2i", 0.0453, 0.1739, 0.5652], ["S", "2i", 0.4659, 0.3875, 0.3518], ["S", "2i", 0.4705, 0.6031, 0.1432], ["S", "2i", 0.4863, 0.0267, 0.8623], ["O", "2i", 0.0429, 0.3043, 0.5825], ["O", "2i", 0.0706, 0.1283, 0.3069], ["O", "2i", 0.0694, 0.8742, 0.359], ["O", "2i", 0.1378, 0.8788, 0.5372], ["O", "2i", 0.1674, 0.2349, 0.0083], ["O", "2i", 0.2048, 0.6953, 0.8537], ["O", "2i", 0.2059, 0.0212, 0.8589], ["O", "2i", 0.2526, 0.3766, 0.8302], ["O", "2i", 0.3016, 0.1331, 0.5505], ["O", "2i", 0.2857, 0.5547, 0.6515], ["O", "2i", 0.2916, 0.48, 0.3906], ["O", "2i", 0.3342, 0.6405, 0.2317], ["O", "2i", 0.3422, 0.3286, 0.2435], ["O", "2i", 0.3707, 0.6695, 0.0639], ["O", "2i", 0.3879, 0.8986, 0.0371], ["O", "2i", 0.4002, 0.4732, 0.0991], ["O", "2i", 0.4141, 0.0947, 0.1432], ["O", "2i", 0.4372, 0.924, 0.2207], ["O", "2i", 0.4868, 0.2962, 0.4124]], "relaxed_in": "r²SCAN", "starting_structure": "a measured one from the Crystallography Open Database"}, "ground_state": {"method": "r²SCAN", "program": "dft", "energy_above_hull_meV_per_atom": 0, "magnetic_order": "none"}, "notes_on_the_results": {"notes": ["Every transition is moved up by 1.72 eV, which makes the least direct gap 3.91 eV, as in HSE06. That is also its band gap.", "The transition across r²SCAN's least direct gap, at the zone-boundary point k = (0, 0, 0.5), is forbidden or nearly so: its Kane energy 2|p|²/m is under 0.01 eV. No transition at that point up to 3.0 eV higher has a mean Kane energy of 1 eV.", "Some polarisation reaches 1 per μm at 4.10 eV, and at 6.07 eV all of them do, a spread of 1.97 eV. The first polarisation lies at 16° from c and the last at 34° from a, 74° apart. In between, the strongest absorption falls back to 0.23 per μm, at 5.79 eV.", "Up to 11 eV, the mean ε₂, smoothed by 0.1 eV, has peaks of 1.0 at 4.6 eV, 0.36 at 6.2 eV and 0.64 at 8.6 eV.", "With an empty 5f shell, the real absorption can begin far under HSE06's gap. UO₃'s begins about 1 eV under it (Wei et al., Chem. Sci. 16, 6744, 2025), and uranyl salts absorb from 2.5 eV (Skrodzki et al., Sci. Rep. 8, 11629, 2018), though our HSE06 gives UO₂F₂ a gap of 5.0 eV. If p, d or f levels of uranium form a band edge, spin–orbit coupling mixes them, which can brighten a weak or forbidden transition, though not one that parity forbids, and can shrink the spread between polarisations. r²SCAN misplaces the f levels of uranium, so the transitions from or to them are unreliable.", "Spin–orbit coupling, which is left out, narrows the least direct gap by 0.22 eV, and may move the onsets by as much.", "A uranyl group also absorbs light from about 2.5 eV (Skrodzki et al., 2018, Sci. Rep. 8, 11629), by an excitation within the group, which a band gap leaves out.", "The remaining notes are on the crystal's structure and ground state.", "The ground state's band edges weren't searched for again with spin–orbit coupling, so its gap with that may be too wide."]}, "run_times": {"this_property": ["HSE06 single point with band energies (64 atoms, 8 k-points, bands at 6 k-points): 6.2 min on 32 vCPUs (Intel Xeon).", "r²SCAN single point with independent-particle optics (64 atoms, 20 k-points, 10-point k-mesh for the optics, 400 bands, k·p interpolation between the k-points): 53 s on 16 vCPUs (AMD EPYC).", "r²SCAN single point with independent-particle optics (64 atoms, 20 k-points, 1 k-point for the optics, 111 empty bands): 50 s on 16 vCPUs (AMD EPYC).", "Together these used 3.8 vCPU-hours."]}}